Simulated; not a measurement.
{"property": "capture of carriers at a defect's level", "host": "wurtzite AlN", "formula": "AlN", "space_group": "P6_3mc", "defect": "B on a site of Al next to an interstitial H", "symbol": "B_Al–H_i", "level": "(0/-1)", "method": "Every value is calculated by DFT, and not measured, in our plane-wave PAW DFT code. Each is under its method's name: the screened hybrid HSE06; DD-r²SCAN, which is r²SCAN with a share of 1/ε∞ = 0.236 of unscreened exact exchange; the middle-range hybrid HISS; or plain r²SCAN, whose gap is too narrow. The cell has 160 sites, on r²SCAN's lattice, with one mean-value k-point and smooth cutoffs centred on 480 eV (HSE06 and HISS) and 510 eV (DD-r²SCAN and r²SCAN). Each charge's start came from a search of many sites, shapes and spins in r²SCAN and HSE06, on an earlier build. HSE06 relaxed those starts. To find two states that a downhill path joins, one charge's structure is then given the other charge and relaxed. Each method relaxed both states at those spins, and followed each along the line through the minima, with closed shells kept unpolarised. Lower electronic states were searched for at both minima's structures, and not at the other points. The points take a looser SCF tolerance than the default, which moved a test's energy by under 0.2 meV. Where the carrier leaves its orbital on the defect, the difference of the two curves is extended as a straight line. Levels have Kumagai and Oba's correction (Phys. Rev. B 89, 195205), and count from that method's own band edges. The ions beyond the cell are added, as a second vibration that a point charge displaces, to the relaxation energies, Huang–Rhys factors, light, barriers and cross-sections. Cross-sections follow Alkauskas, Yan and Van de Walle (Phys. Rev. B 90, 075202), on each method's anharmonic curves. All take HSE06's electron–phonon coupling with the bands within 26 meV of the edge, uncorrected for the cell's charge, and a point charge's Sommerfeld factor at HSE06's harmonic mean mass. That analysis is by our own code. There is no spin–orbit coupling, dispersion term, vibrational entropy or narrowing of the gap by vibrations.", "lab_check": {"result": "This kind missed most of the marks that were set before it was compared with measurements. Only its levels passed. The figures are HSE06's, mostly for Si, Ge and GaN, and no gate oxide or silicon nitride was checked.", "levels": "Passed in HSE06 and DD-r²SCAN, and missed in the other two. 55 of 57 were found, and missed by 0.13 eV on average (10% of the gap), and by up to 0.67. DD-r²SCAN's missed by 0.13, HISS's by 0.18 and r²SCAN's by 0.28. Differences within a host missed by 0.14 eV, which is 90% of their mean size, though those over 0.2 eV had the right sign in 93% of pairs. The only three in oxides (Ga₂O₃ and ZnO) were all about 0.4 eV too shallow (34 to 71% of their depth). HSE06's gaps of GaN and AlN are 8% too narrow, and the other hybrids' 5 to 16% too wide. Oxides' gaps may be further off.", "relaxation_energies": "Missed. 20 were too large by 0.17 eV on average (53% of the measured mean), as an offset and not a factor, and the other hybrids' were larger still. In GaN about 0.07 eV of that comes from how the measured ones are defined. Changes within a host were good to 28%, and those over 0.1 eV had the right sign in 96% of pairs. Ten phonon energies were 37% too low, largely as they leave out the ions beyond the cell.", "light": "Missed. All 16 energies were too low, by 0.45 eV on average (17%; DD-r²SCAN's missed by 12% and HISS's by 11%) and by up to 1.3 in ZnO, though changes over 0.2 eV within a host all had the right sign. Ten widths in GaN were within 11% on average, but their order was unreliable.", "cross_sections": "Missed badly. 30 of 44 got a value. The 16 that release under three times their relaxation energy were off by a median factor of 10, and by up to 10⁵. The other 14 were off by a median factor of about 6,000, and by up to 10¹⁰ or more, nearly all too low, as were all 7 at attractive centres.", "barriers": "Missed. The cross-sections' own had a value for only 11, which missed by 0.02 eV on average, or as much as their size. Of the 16 classical barriers on the curves, 8 were under 0.1 eV, and the rest were 0.12 to 2.3 eV. So a high barrier or a small cross-section here doesn't show that the real capture is slow."}, "known_error": "A random sample, of 69 levels of 25 defects, was repeated in HSE06 in a cell about twice as large, at one k-point. In gaps over 2 eV the levels moved by 0.3% of the gap on average, the relaxation energies by 1.5% of their mean and the barriers by 5% of theirs. In narrower gaps those were 1.3%, 7% and 27%, the last mostly in a few cases. Cross-sections typically moved under twofold, but at worst by over 10⁵ (in Ge). By the later, fuller set of those repeats, about one in nine distances between the minima, and one in seven Huang–Rhys factors, moved by 10% or more. Searching 26 crossings in all coordinates changed their barriers by about 20% of their mean, and lowered 5 by over 0.1 eV. In a small cell, VASP's HSE06 repeated 172 sums of the two relaxation energies to 0.3% of their mean in the wider gaps, and to 0.5% in the narrower. In one more it ended in another electronic state, and was 55% higher. A barrier that rests on an extended curve is rough. Searching 61 defects again, with three times the random moves, found a lower state at 7 of their 183 stable charges (4%).", "definitions": "Q is the mass-weighted distance along the straight line from the higher charge's minimum (x = 0) to the lower's (x = 1). A charge's relaxation energy is its energy at the other's structure above its own minimum. Its phonon energy is from the cell's curvature along Q about that minimum, and its Huang–Rhys factor counts the phonons in its relaxation. A barrier on the curves is the least classical energy at which the two states meet, with the carrier at its band's edge. Tunnelling or a crossing off the line can make a real activation energy far lower, and a repulsive centre's field adds to it. Marcus's is (released − λ)²/4λ, for the mean relaxation energy λ, where the two are within twofold. A capture is inverted if it releases more than the final charge's relaxation energy. Light's energies are vertical ones, between the level and that band's edge. They're given where they lie in the gap and both charges keep the carrier on the defect, and don't show that it glows. A width is at half height, for a Gaussian. It takes one vibration along the line for all those in the cell, and so is narrower than they would give wherever soft and stiff ones both take part. A cross-section is for direct capture by many phonons alone, into one final structure, and is the coefficient over √(3kT/m), with the density-of-states mass. It leaves out capture through excited or hydrogen-like states, other vibrations, Auger capture and light, so a real one can be far larger. The carrier is taken to be in its band, though many oxides trap holes by themselves. A host's atom between the sites, with an empty site beside it, has sometimes just swung aside by about 1 Å, with its bonds whole. A small v is a vacancy.", "notes_with_values_in_HSE06_unless_they_name_another_method": ["Some of these results are doubtful; see the notes after them."], "band_gap_eV": {"HSE06": 5.59, "DD-r²SCAN": 6.65, "HISS": 6.62, "r²SCAN": 4.91}, "level_above_valence_band_eV": {"HSE06": 4.88, "DD-r²SCAN": 5.51, "HISS": 5.47, "r²SCAN": 4.37}, "distance_between_the_minima_u½Å": {"HSE06": 1.52, "DD-r²SCAN": 1.52, "HISS": 1.53, "r²SCAN": 1.53}, "longest_move_of_an_atom_Å": {"HSE06": 0.16, "DD-r²SCAN": 0.16, "HISS": 0.16, "r²SCAN": 0.16}, "part_of_each_relaxation_energy_from_ions_beyond_the_cell_eV": 0.2, "states": [{"charge": 0, "net_spin_μB": 1, "structure_in_HSE06": "One H lies between the sites, with 1 N at 1.02 Å. One B lies 0.79 Å from a 4-fold site of Al, with 3 N at 1.59 to 1.60 Å, 1 H at 1.88 Å and 2 Al at 2.45 to 2.46 Å. Those two atoms are 1.89 Å apart.", "relaxation_energy_eV": {"HSE06": 1.34, "DD-r²SCAN": 1.44, "HISS": 1.48, "r²SCAN": 1.34}, "phonon_energy_meV": {"HSE06": 58, "DD-r²SCAN": 61, "HISS": 62, "r²SCAN": 57}, "Huang_Rhys_factor": {"HSE06": 22.0, "DD-r²SCAN": 22.0, "HISS": 23.0, "r²SCAN": 22.0}}, {"charge": -1, "net_spin_μB": 0, "structure_in_HSE06": "One H lies between the sites, with 1 N at 1.02 Å. One B lies 0.94 Å from a 4-fold site of Al, with 3 N at 1.66 to 1.68 Å, 1 H at 2.01 Å and 2 Al at 2.19 to 2.20 Å. Those two atoms are 2.01 Å apart.", "relaxation_energy_eV": {"HSE06": 1.09, "DD-r²SCAN": 1.19, "HISS": 1.24, "r²SCAN": 1.07}, "phonon_energy_meV": {"HSE06": 68, "DD-r²SCAN": 70, "HISS": 71, "r²SCAN": 67}, "Huang_Rhys_factor": {"HSE06": 15.0, "DD-r²SCAN": 16.0, "HISS": 16.0, "r²SCAN": 15.0}}], "electron_capture": {"reaction": "B_Al–H_i(0) + e⁻ → B_Al–H_i(-1)", "centre": "neutral", "energy_released_eV": {"HSE06": 0.72, "DD-r²SCAN": 1.13, "HISS": 1.14, "r²SCAN": 0.53}, "barrier_on_the_curves_eV": {"HSE06": 0.04, "DD-r²SCAN": 0.0, "HISS": 0.0, "r²SCAN": 0.09}, "Marcus's_barrier_eV": {"HSE06": 0.05, "DD-r²SCAN": 0.01, "HISS": 0.01, "r²SCAN": 0.09}, "absorbed_light_that_frees_the_carrier_eV": {"HSE06": 2.06, "DD-r²SCAN": 2.57, "HISS": 2.63, "r²SCAN": 1.87}, "direct_multiphonon_cross_section_at_300_K_cm²": {"HSE06": 5.4e-15, "DD-r²SCAN": 2e-14, "HISS": 1.9e-14, "r²SCAN": 1.1e-15}, "its_range_among_the_hybrids_in_decades": 0.6, "in_HSE06": {"coupling_eV_per_u½Å": 0.088, "coupling_taken_at": "B_Al–H_i(-1)", "Sommerfeld_factor_at_300_K": 1.0, "coefficient_at_300_K_cm³_per_s": 1.1e-07, "cross_section_cm²": {"150 K": 7.2e-15, "450 K": 4.6e-15}, "its_activation_energy_near_300_K_eV": -0.01}}, "hole_capture": {"reaction": "B_Al–H_i(-1) + h⁺ → B_Al–H_i(0)", "centre": "attractive", "energy_released_eV": {"HSE06": 4.88, "DD-r²SCAN": 5.51, "HISS": 5.47, "r²SCAN": 4.37}, "barrier_rests_on_an_extended_curve_in": "r²SCAN", "barrier_on_the_curves_eV": {"HSE06": "over 2.5", "DD-r²SCAN": "over 2.5", "HISS": "over 2.5"}, "Marcus's_barrier_eV": {"HSE06": "over 2.5", "DD-r²SCAN": "over 2.5", "HISS": "over 2.5", "r²SCAN": 2.09}, "emitted_light_eV": {"HSE06": 3.53, "DD-r²SCAN": 4.08, "HISS": 3.99, "r²SCAN": 3.04}, "its_width_at_0_K_eV": {"HSE06": 0.76, "DD-r²SCAN": 0.79, "HISS": 0.8, "r²SCAN": 0.76}, "doubts_on_the_cross_section": "In HSE06 the capture releases over three times its relaxation energy, where one vibration gives far too little, and other routes usually take over. An attractive centre often captures much faster through its hydrogen-like states.", "direct_multiphonon_cross_section_at_300_K_cm²": {"HSE06": "under 1e-24", "DD-r²SCAN": "under 1e-24", "HISS": "under 1e-24", "r²SCAN": "under 1e-24"}, "in_HSE06": {"coupling_eV_per_u½Å": 0.026, "coupling_taken_at": "B_Al–H_i(0)", "Sommerfeld_factor_at_300_K": 16.0}}, "agreement_between_methods": {"the_level_lies": {"in the gap's upper half": "HSE06, DD-r²SCAN, HISS and r²SCAN"}, "the_lower_barrier_on_the_curves_is": {"the electron's": "HSE06, DD-r²SCAN, HISS and r²SCAN"}, "the_electron's_capture_is": {"not inverted": "HSE06, DD-r²SCAN, HISS and r²SCAN"}, "the_hole's_capture_is": {"inverted": "HSE06, DD-r²SCAN, HISS and r²SCAN"}, "range_of_λ_among_the_hybrids_as_percent_of_its_mean": 11}, "atoms_in_HSE06": {"orbital_that_takes_the_carrier": "By Löwdin's projections at x = 0.5 and one k-point, which can make like atoms differ, it has 45% on B1 (mostly p), 7% on Al4 (mostly p), 7% on Al5 (mostly p), 5% on N2 (mostly p) and 5% on N4 (mostly p), and 3% on the half of the atoms that is furthest from the defect.", "bonds_and_near_distances_that_change_most_Å_from_0_to_-1": ["Al5–B1 2.459 → 2.202", "Al4–B1 2.447 → 2.193", "N7–Al5 1.922 → 2.035", "Al4–N6 1.917 → 2.025", "N3–B1 1.596 → 1.678", "N2–B1 1.595 → 1.663"], "columns": "atom | place at x = 0, in Å from the defect's middle | move to x = 1, in Å | moments at x = 0 and 1, in μB | Bader charges likewise", "nearest_atoms": ["H1 | 0.77 0.44 -0.31 | -0.02 -0.02 0.01 | 0.01 0.00 | 0.37 0.40", "B1 | -0.77 -0.44 0.31 | -0.13 -0.07 0.02 | 0.35 0.00 | 1.57 0.73", "N1 | 1.61 0.93 -0.62 | -0.02 -0.01 0.01 | 0.01 0.00 | -2.06 -2.09", "N2 | -1.56 0.70 -0.47 | 0.02 0.06 -0.04 | 0.07 0.00 | -2.43 -2.39", "N3 | -0.21 -0.12 1.77 | 0.01 0.01 0.03 | 0.05 0.00 | -2.41 -2.39", "N4 | -0.18 -1.70 -0.47 | 0.06 -0.01 -0.04 | 0.07 0.00 | -2.43 -2.39", "Al1 | 1.47 0.85 -2.51 | -0.01 -0.01 0.01 | 0.00 0.00 | 2.49 2.48", "Al2 | 3.06 -0.07 0.04 | 0.00 0.00 0.00 | 0.00 0.00 | 2.48 2.48", "Al3 | 1.47 2.68 0.04 | -0.01 -0.01 0.00 | 0.00 0.00 | 2.48 2.48", "Al4 | -3.19 -0.14 0.09 | 0.12 -0.07 0.04 | 0.08 0.00 | 2.48 2.47", "Al5 | -1.72 -2.70 0.08 | 0.00 0.15 0.04 | 0.07 0.00 | 2.48 2.47", "N5 | -3.29 -1.90 -0.56 | -0.06 -0.03 -0.05 | 0.03 0.00 | -2.50 -2.50", "N6 | -4.74 0.81 -0.53 | 0.03 -0.02 0.02 | 0.00 0.00 | -2.48 -2.47", "N7 | -1.68 -4.52 -0.53 | 0.00 0.04 0.02 | 0.00 0.00 | -2.48 -2.47"]}, "curves_in_HSE06": {"columns": "x | Q in u½Å | the cell's energy in eV above its own minimum, of B_Al–H_i(0) | of B_Al–H_i(-1). Brackets mark a point that the curve leaves out, as one charge's electrons are changing their state there or before it, and a dash one that wasn't obtained.", "points": ["-1.97 | -2.99 | 2.684 | –", "-1.47 | -2.24 | 1.443 | (3.125)", "-0.87 | -1.33 | 0.543 | 2.143", "-0.37 | -0.56 | 0.114 | 1.418", "0.00 | 0.00 | 0.000 | 0.889", "0.25 | 0.38 | 0.062 | 0.555", "0.50 | 0.76 | 0.262 | 0.271", "0.75 | 1.14 | 0.617 | 0.074", "1.00 | 1.52 | 1.144 | 0.000", "1.35 | 2.06 | 2.192 | 0.172", "1.65 | 2.50 | 3.366 | 0.624", "1.94 | 2.96 | 4.848 | 1.422", "2.24 | 3.41 | 6.644 | 2.624"]}, "host_crystal": {"primitive_cell_Å": ["3.1071 0.0000 0.0000", "-1.5536 2.6908 0.0000", "0.0000 0.0000 4.9789"], "supercell_matrix": [[-4, 0, 0], [1, -2, 2], [2, 5, 0]], "nearest_image_Å": 12.4, "means_over_directions_in_r²SCAN": {"optical_permittivity": 4.24, "static_permittivity": 8.23, "mean_longitudinal_optical_phonon_meV": 113}, "masses_of_one_band_and_valley_in_HSE06": {"electron": {"density_of_states": 0.3, "harmonic_mean": 0.3}, "hole": {"density_of_states": 1.6, "harmonic_mean": 0.64}}}, "notes_on_the_results": {"notes_with_values_in_HSE06_unless_they_name_another_method": ["B_Al–H_i(0) is never the lowest charge (a negative U), by at least 0.43 eV: +1 and -1 are equal at 3.93 eV from the valence band's edge.", "This B_Al–H_i(-1) lies 1.38 eV above the lowest that was found at that charge, and so is metastable. The level between the two charges' lowest states is at 3.50 eV from the valence band's edge."]}, "run_times": ["HSE06 relaxation and search for lower electronic states in our DFT code, 4 runs (161 atoms): 17 to 27 s each on one H100.", "HSE06 in our DFT code: both charges' relaxations, the points of both curves, and the searches for lower electronic states (161 atoms): 144 s on one H100.", "HSE06 relaxation of the perfect supercell, and band edges in the primitive cell, in our DFT code (160 atoms): 16 s on one H200.", "HSE06 electron–phonon couplings with the band edges in our DFT code (161 atoms): 81 s on one H100.", "DD-r²SCAN in our DFT code: both charges' relaxations, the points of both curves, and the searches for lower electronic states (161 atoms): 133 s on one H100.", "DD-r²SCAN relaxation of the perfect supercell, and band edges in the primitive cell, in our DFT code (160 atoms): 17 s on one H200.", "HISS in our DFT code: both charges' relaxations, the points of both curves, and the searches for lower electronic states (161 atoms): 169 s on one H100.", "HISS relaxation of the perfect supercell, and band edges in the primitive cell, in our DFT code (160 atoms): 34 s on one H200.", "r²SCAN in our DFT code: both charges' relaxations, the points of both curves, and the searches for lower electronic states (161 atoms): 497 s on 32 vCPUs (AMD EPYC 9755).", "r²SCAN relaxation of the perfect supercell, and band edges in the primitive cell, in our DFT code (160 atoms): 12 s on one H200."]}